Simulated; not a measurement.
{"formula": "Tl2FeCl4", "space_group": "P2_1", "property": "relaxed structure and formation energy", "method": {"name": "r²SCAN+U+rVV10 (U = 2.5 eV on Fe)", "program": "our DFT code", "known_error": "On oxides and halides with a U in our tests, it missed measured formation enthalpies by 0.03 eV per atom and volumes by 2% on average. Its competing phases and elements may have used any of our builds. Put on one zero, their energies agreed within 0.13 meV per atom in nine of ten, but about one magnetic run in fifty ended in another state."}, "notes": ["A learned potential took the relaxation's first steps, and DFT finished it. No distortion of lower symmetry was looked for, except any that an order of spins or orbitals brings, so the crystal may be unstable against one.", "The values with spin–orbit coupling rest on a further run, with no atom moved and the spins started along c. All the others leave it out. In our tests on six compounds, our DFT code and VASP differed by 0.01 eV per atom on average in the coupling's effect on the formation energy.", "The hull is built from a list of measured and predicted phases of these elements, in the same method. Most of those were relaxed by a learned potential and then loosely by DFT, which in a few left the potential's cell as it was.", "The energies of the metals with a U, and of O₂, F₂ and Cl₂, each have a shift that is fitted to measured formation enthalpies.", "A label such as Tl1 counts that element's sites, in the structure's order.", "The formation energy is relative to hcp Tl, Fe's fitted energy and Cl₂'s fitted energy.", "In our tests on five chlorides and bromides, the gap in r²SCAN with a U was up to 1.5 eV too narrow.", "With spin–orbit coupling a gap in r²SCAN+U+rVV10 is usually too narrow, so it needn't be nearer the real one than the gap without.", "r²SCAN+U+rVV10 can choose the wrong magnetic order, or give one to a crystal that really has none.", "With a U, an order of the d orbitals can distort a crystal far more than it really does."], "caution": "Some of these results are doubtful; see the notes after them.", "values": {"formation_energy_eV_per_atom": -1.159, "energy_above_hull_meV_per_atom": 51, "band_gap_eV": 2.86, "gap_is_direct": false, "least_direct_gap_eV": 2.89, "density_g_per_cm3": 5.08, "volume_Å3_per_atom": 28.3, "magnetic_order": "antiferromagnetic", "kind_of_order_is_decided_in_this_method": true, "net_moment_μB_per_formula_unit": 0.0, "formation_energy_with_spin_orbit_eV_per_atom": -1.105, "band_gap_with_spin_orbit_eV": 2.71, "dimensions_of_bonding": 3, "is_polar": true, "nearest_neighbours_Å": {"Fe–Cl": 2.28, "Tl–Cl": 3.15}, "neighbours": {"Tl1 and Tl2": "8 Cl at 3.15 to 3.64 Å [more Cl from 3.98 Å]", "Fe": "4 Cl (1 at 2.28, 2 at 2.31 and 1 at 2.32 Å) [FeCl₄ tetrahedron, angles 102 to 115°]", "Cl1, Cl2 and Cl3": "1 Fe at 2.31 to 2.32 Å and 4 Tl at 3.20 to 3.54 Å", "Cl4": "1 Fe at 2.28 Å and 4 Tl (2 at 3.15 to 3.16 and 2 at 3.54 to 3.64 Å)"}, "shortest_distances_of_other_pairs_Å": {"Tl–Fe": 3.61}, "lowest_mixture_of_other_formulas": [{"formula": "TlFeCl3", "space_group": "Pnma", "share_of_atoms": 0.714, "formation_energy_eV_per_atom": -1.23, "structure_is_by_analogy": true}, {"formula": "TlCl", "space_group": "Pm-3m", "share_of_atoms": 0.286, "formation_energy_eV_per_atom": -1.158, "structure_is_from": "the Materials Project"}], "energy_above_that_mixture_meV_per_atom": 51}, "structure": {"cell": {"a": 6.639, "b": 6.972, "c": 9.159, "beta": 110.85}, "sites": [["Tl", "2a", 0.1829, 0, 0.0286], ["Tl", "2a", 0.3033, 0.9979, 0.5846], ["Fe", "2a", 0.2086, 0.4884, 0.7811], ["Cl", "2a", 0.0182, 0.2512, 0.2873], ["Cl", "2a", 0.0344, 0.7369, 0.2882], ["Cl", "2a", 0.3768, 0.4577, 0.0496], ["Cl", "2a", 0.4368, 0.5056, 0.6449]], "relaxed_in": "r²SCAN+U+rVV10 (U = 2.5 eV on Fe)", "before_relaxation": {"source": "a calculated one from the Alexandria database", "space_group": "P2_1/m", "cell": {"a": 7.175, "b": 7.232, "c": 9.023, "beta": 109}, "sites": [["Tl", "2e", 0.2108, 0.25, 0.0441], ["Tl", "2e", 0.2757, 0.25, 0.5698], ["Fe", "2e", 0.7751, 0.25, 0.2059], ["Cl", "2e", 0.5749, 0.25, 0.3582], ["Cl", "2e", 0.6033, 0.25, 0.9428], ["Cl", "4f", 0.0115, 0.5026, 0.7306]]}}, "notes_on_the_results": {"notes": ["The lowest orders that were compared lie within 1 meV per magnetic atom of each other, so in this method the crystal would order only below about 10 K, if at all, unless other pairs of spins couple more strongly.", "The crystal's relaxation began in space group P2_1/m with 14 atoms in the primitive cell, and didn't keep that symmetry.", "Through its 8 Cl, Tl1 shares faces with 4 Tl and 1 Fe, edges with 1 Tl and 2 Fe, and corners with 10 Tl and 1 Fe. Through its 8 Cl, Tl2 shares faces with 2 Tl, edges with 5 Tl and 3 Fe, and corners with 8 Tl and 2 Fe. Through its 4 Cl, Fe shares a face with 1 Tl, edges with 5 Tl, and corners with 3 Tl.", "No other structure of this formula was found to lie lower.", "Occupations of the d shells' natural orbitals, out of 1 for each spin, with U = 2.5 eV on Fe: Fe, majority 1.00 × 2, 0.99 × 3 and minority 0.99, 0.11, 0.10, 0.07, 0.05.", "The electrons with a U may settle in several states, and this is the lowest that a search found in this cell. The orbitals with a U have less symmetry than the starting structure, and the atoms were free to follow.", "The band gap is indirect, from the zone-boundary point k = (0.5, 0.5, −0.5) to the zone-boundary point k = (0, 0.5, 0.5). The least direct gap lies at a point near k = (0.46, 0.37, 0.07). Here k is in the reciprocal axes of the conventional cell."]}, "run_times": {"relaxation_and_ground_state": ["The learned potential PET-OMat, first guess at the structure, which DFT may not use (14 atoms): 12 s on 4 vCPUs (AMD EPYC).", "Our DFT code, r²SCAN+U+rVV10 single point, 11 runs (14 atoms): from 14 s (18 k-points, spin-polarised, light settings) to 65 s (24 k-points, spin-polarised) on 4 vCPUs, summing to 6.7 min.", "Our DFT code, r²SCAN+U+rVV10 single point, 15 runs (spin-polarised, light settings): from 8 s (28 atoms, 12 k-points) to 57 s (28 atoms, 40 k-points) on 16 vCPUs, summing to 6.4 min.", "Our DFT code, r²SCAN+U+rVV10 search for the lowest filling of the orbitals, 3 runs (14 atoms, spin-polarised, light settings): from 43 s (12 k-points) to 4.8 min (6 k-points) on 4 vCPUs, summing to 9.9 min.", "Our DFT code, r²SCAN+U+rVV10 relaxation, 3 runs (14 atoms, 24 k-points, spin-polarised): from 27 s (2 steps) to 2.5 min (10 steps) on 4 vCPUs (Intel Xeon), summing to 3.9 min.", "Our DFT code, r²SCAN+U+rVV10 relaxation, 2 runs (14 atoms, 96 k-points, spin-polarised, 2 steps): 4 to 5 s each on one H100 GPU.", "Our DFT code, r²SCAN+U+rVV10 single point with band energies (14 atoms, 96 k-points, bands at 131 k-points, spin-polarised): 67 s on 16 vCPUs (Intel Xeon 6975P-C).", "Our DFT code, r²SCAN+U+rVV10 single point with band energies (14 atoms, 96 k-points, bands at 79 k-points, spin-polarised): 5 s on one H100 GPU.", "Our DFT code, r²SCAN+U+rVV10 single point with band energies (14 atoms, 20 k-points, bands at 18 k-points, spin-polarised): 83 s on 4 vCPUs (Intel Xeon Platinum 8488C).", "Our DFT code, r²SCAN+U+rVV10+SOC single point with band energies, 2 runs (14 atoms, 20 k-points): 37 s (bands at 18 k-points) and 66 s (with a search for the band edges over many further k-points) on 16 vCPUs.", "Together these used 3.9 vCPU-hours and 14 s of an H100."]}}